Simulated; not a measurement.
{"formula": "Li2BeB2O5", "space_group": "C2/c", "property": "effective masses", "method": {"name": "r²SCAN without spin–orbit coupling or phonons, as the bare bands' conductivity masses, averaged over each edge's carriers at 300 K", "program": "The DFT code and BoltzTraP2 26.3.1", "known_error": "We have no test on bands as narrow as its holes', whose masses depend strongly on the functional, and whose real carriers often hop as small polarons, while in our tests the electrons' masses of 12 semiconductors were 8% off HSE06's."}, "notes": ["A carrier's mass is the harmonic mean over directions.", "The distance to the next band is the least at one k-point, among the states within 0.1 eV of the edge.", "Coordinates of k are in the reciprocal axes of the conventional cell.", "The remaining notes are on the crystal's structure and ground state.", "The gap in r²SCAN is typically 20 to 30% too narrow, by our tests."], "caution": "Some of these results are doubtful; see the notes after them.", "values": {"electron_mass_mₑ": 0.67, "electron_masses_by_direction_mₑ": {"at 2° from [101]": 0.46, "at 20° from [10−1]": 0.69, "along b": 1.2}, "electron_density_of_states_mass_mₑ": 0.71, "effective_density_of_conduction_states_at_300_K_per_cm3": 1.5e+19, "conduction_bottom_at": "Γ", "distance_to_the_next_conduction_band_eV": 0.93, "hole_mass_mₑ": 5.5, "hole_masses_by_direction_mₑ": {"at 16° from the normal to the ab plane": 2.9, "at 16° from a": 9.3, "along b": 10}, "hole_density_of_states_mass_mₑ": 9.4, "effective_density_of_valence_states_at_300_K_per_cm3": 7.2e+20, "valence_top_at": "near k = (0, 0.52, 0)", "distance_to_the_next_valence_band_eV": 0.11}, "structure": {"cell": {"a": 5.38, "b": 8.301, "c": 7.955, "beta": 96.84}, "sites": [["Li", "8f", -0.0016, 0.2237, 0.0687], ["Be", "4e", 0, 0.7626, 0.25], ["B", "8f", 0.1869, 0.4865, 0.1679], ["O", "4e", 0, 0.4116, 0.25], ["O", "8f", 0.1515, 0.1186, 0.891], ["O", "8f", 0.1857, 0.3511, 0.65]], "relaxed_in": "r²SCAN", "starting_structure": "a calculated one from the Open Quantum Materials Database"}, "ground_state": {"method": "r²SCAN", "program": "dft", "energy_above_hull_meV_per_atom": 33, "magnetic_order": "none"}, "notes_on_the_results": {"notes": ["HSE06 puts the valence top at zone-boundary point k = (0, 1, 0), so the holes' masses may differ from these."]}, "run_times": {"this_property": ["r²SCAN single point with band energies, 5 runs (20 atoms, 63 k-points): from 4 s (bands at 88 k-points) to 21 s (bands at 259 k-points) on 16 vCPUs, summing to 72 s.", "r²SCAN single point with band energies (20 atoms, 63 k-points, bands at 1 k-point): 13 s on 4 vCPUs (Intel Xeon).", "BoltzTraP2, band interpolation and Boltzmann transport (20 atoms, 5 bands, 604 irreducible k-points): 7 s on 4 vCPUs (AMD EPYC).", "Together these used 21 vCPU-minutes."]}}